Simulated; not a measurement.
{"formula": "Mg5Sn4Bi", "space_group": "P4/mmm", "property": "optical response and colour of a metal", "method": {"name": "r²SCAN", "program": "dft", "known_error": "In our tests on 21 metals, its reflectance near 633 nm missed the measured one by 4 percentage points in the median, but by 19 to 28 in copper, TiN and AuAl₂, and in an earlier test by 38 in VN."}, "notes": ["The spectrum is that of independent particles, without local fields or spin–orbit coupling. The free electrons' damping isn't calculated, but taken as 0.1 eV. The transitions between bands are smeared by 0.1 eV, and their lifetimes, which would smooth peaks and dips, are left out.", "A reflectance is a flat surface's at normal incidence, and the colour is that of its mirror reflection in daylight. They and ε are means over polarisations. The film is free-standing and has that mean ε, and the sunlight is AM1.5G. The sphere is far smaller than the wavelength, and a value for a range is a mean over photon energy. The dip is the lowest clear local minimum from 390 to 750 nm, and its place is only rough.", "The lowest plasmon is taken as the first energy at which ε₁ rises through zero with an ε₂ under 2, or under 5 if that zero is sharp. The strongest peak of energy loss can lie far higher. Over 8 eV ε₁ often grazes zero, so the plasmon can be many eV wide, and another zero could have counted. Its energy hasn't been tested against measurement.", "The remaining notes are on the crystal's structure and ground state.", "r²SCAN puts grey tin, the reference for Sn, about 0.1 eV per atom too far below white tin, the metal (against the real difference in Mehl et al., arXiv:2010.07168). So a metal's formation energy can be about 0.1 eV too high for each Sn atom, as our fit to measured intermetallics also finds, with a wide scatter. That changes its energy above the hull only where elemental Sn is a competing phase."], "structure": {"cell": {"a": 3.373, "c": 21.204}, "sites": [["Mg", "1a", 0, 0, 0], ["Mg", "2g", 0, 0, 0.1971], ["Mg", "2g", 0, 0, 0.3929], ["Sn", "2h", 0.5, 0.5, 0.0986], ["Sn", "2h", 0.5, 0.5, 0.296], ["Bi", "1d", 0.5, 0.5, 0.5]], "relaxed_in": "r²SCAN", "starting_structure": "a calculated one from the Alexandria database"}, "values": {"unscreened_plasma_energy_of_free_electrons_eV": 8.88, "least_unscreened_plasma_energy_over_polarisations_eV": 6.27, "polarisation_of_plasmon_and_onset": "across c", "lowest_plasmon_eV": 12.79, "interband_onset_eV": null, "reflectance_percent": {"450 nm": 67, "550 nm": 69, "633 nm": 76, "650 nm": 77}, "permittivity_at_633_nm": {"ε1": -5.9, "ε2": 12}, "dip_in_reflectance": {"wavelength_nm": 450, "reflectance_percent": 67}, "interband_ε2": {"0.5 eV": 69, "0.75 eV": 21, "1 eV": 9.5, "1.25 eV": 5.4, "1.5 eV": 3.9, "2 eV": 13, "3 eV": 17, "5 eV": 3.0}, "plasmonic_quality_−ε1/ε2_at_633_nm": 0.51, "colour_CIELAB": {"L*": 86, "a*": 2, "b*": 1, "C*": 2}, "sunlight_absorbed_by_an_opaque_piece_percent": 19, "daylight_through_a_10_nm_film_percent": 22, "width_of_hyperbolic_range_eV": 0.0, "absorption_of_a_small_sphere_in_water_um2_per_um3": {"400 to 700 nm": 11, "700 to 1350 nm": 2.9}, "mean_interband_ε2_from_800_to_2500_nm": 16}, "ground_state": {"method": "r²SCAN", "program": "dft", "energy_above_hull_meV_per_atom": 149, "magnetic_order": "none"}, "notes_on_the_results": {"notes": ["The free electrons' plasma energy is 8.88 eV (9.9 across c and 6.3 along c). The plasmon is given for light polarised across c, where the crystal conducts best. With the transitions between bands, the lowest plasmon lies at 12.79 eV, where that polarisation's ε₁ rises through zero and ε₂, with the free electrons' part, is 0.19.", "Up to 8 eV, the mean ε₂ of the transitions between bands has a local peak of 20 at 2.2 eV. For light polarised across c, the ε₂ of the transitions between bands is already over 1 at 0.3 eV, the lowest energy that is looked at, so no onset is given. A clear window, in which it stays under 1 just above the plasmon, is looked for only where the plasmon lies under 5 eV.", "At 633 nm, by axis, ε is −17 + 5.2i across c and 16 + 24i along c. Depending on the polarisation, it reflects 88% across c and 52% along c, a contrast of 36 points.", "Between 0.5 and 5 eV, a small sphere of it in water absorbs with its most prominent peak at 1.57 eV, where its cross-section for each volume is 8.5 μm² per μm³ and ε is −3.8 + 6.9i for the polarisation that absorbs most. By 5 eV that cross-section has risen further, to 72. The sphere's plasmon needs ε₁ near −3.5 and a small ε₂.", "From 1.64 eV to 2.15 eV, ε₁ is negative for one polarisation and positive for another, and that is the widest of several such stretches. But to count as hyperbolic it has to be larger in size than ε₂ in both, and no such range is 0.05 eV wide. Within that stretch it comes nearest at 1.84 eV, where ε is −24 + 4.0i across c and 12 + 14i along c."]}, "run_times": {"this_property": ["r²SCAN single point with independent-particle optics (10 atoms, 242 k-points, 132 bands, k·p interpolation between the k-points): 3.0 min on 4 vCPUs (AMD EPYC)."]}}